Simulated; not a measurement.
{"title": "The residual resistivity of Pd2Al3 (D513) with Al on sites of Pd, 6.0 for each 100 of all its sites, which is 15% of its Pd sites", "composition, at.%": {"Al": 66.0, "Pd": 34.0}, "the perfect crystal": "Pd2Al3 (D513), P-3m1 (164)", "series": ["The residual resistivity of Pd2Al3 (D513) with Al on sites of Pd", "The residual resistivity of Pd2Al3 (D513) with defects, about 6 for each 100 of all the crystal's sites", "The residual resistivity of aluminides with Al on sites of the other element, about 6 for each 100 of all the crystal's sites"], "method": "The Kubo–Greenwood formula, summed by our own script on the levels and velocities of plane-wave PAW DFT in VASP 6.6.1, in r²SCAN, PBEsol and LDA, all on structures that PBEsol relaxed at 400 eV on 2×2×2 k-points. Each method has one self-consistent run on each cell, on 8 other inequivalent k-points, at 400 eV, with a Gaussian smearing of 0.1 eV and the PBE PAW datasets Al and Pd. These cells have no spin, since PBEsol, begun with parallel moments, had kept none over 0.15 μB by the end of its relaxation, though its iterations can lose weak ones. A periodic cell conducts perfectly by itself, so each one's conductivity, as a mean over directions, was summed with an added scattering rate η of 0.1 to 0.5 eV (a Lorentzian's half width), and fitted to 1/(ρ + aη) + cη. The result is the cells' mean ρ, and the extrapolation is our own. The atoms are at rest, so it leaves out phonons, as well as grain boundaries, surfaces, spin–orbit coupling and localisation beyond the cell.", "structures found by": "Three supercells of different shapes each had 120 Al and 80 Pd sites. In each, 12 random Pd atoms were replaced by Al. Each cell was shaken and relaxed on the learned potential PET-MAD, and PBEsol then relaxed its atoms and its cell. The disorder is frozen in, and wasn't annealed. We didn't calculate whether the crystal would hold so much, or would hold it in this form, so a real film may instead have other defects, clusters or a second phase.", "our tests": "We compared about 680 of our results with about 3 defects for each 100 sites, in PBEsol, with the dilute limit by another method and program, which they needn't match exactly. In hosts with ample carriers, about 530 defects with no spin gave a median of 0.99 times that limit, with four fifths between 0.78 and 1.22 times, and all between 0.3 and 2.5. Another 70 weak scatterers, whose limit is under 5 µΩ·cm, gave 0.8 to 2.3 times, and 34 that were run with spin 0.2 to 1.9. In semimetals and other hosts with few carriers, 46 gave 0.1 to 3.3 times. That leaves out the cases that we call unresolved and ten whose guests lay in another place, and no larger amount was compared. The functionals share these errors, so their spread is no bound on them.", "lab check": "This method narrowly passed its lab check on crystals. r²SCAN (or PBEsol, for three with moments) was off by a factor of 1.32 on average, where our limit for passing is 1.35, against the measured residual resistivities of 21 crystals with 2 to 26% of vacancies or solutes. It gave 0.6 to 1.3 times the measured value, but 3.5 times for one nitride whose perfect crystal is unstable. It put in the right order all ten pairs that differ only in amount, and whose measured values differ by over 20%. None had interstitials or exchanged atoms, and none was of NiAl, TiN, Ru, Mo, Rh or Ir.", "results": {"r²SCAN": {"the residual resistivity, in µΩ·cm": 48.4, "the same from each cell alone, µΩ·cm": [55.6, 42.9, 46.7], "the same from η of 0.2 to 0.6 eV, µΩ·cm": 53.6, "the same for the perfect crystal, which should give zero, µΩ·cm": 0.5, "states at the Fermi level, per eV and atom": 0.2, "the perfect crystal's states there": 0.23}, "PBEsol": {"the residual resistivity, in µΩ·cm": 45.7, "the same from each cell alone, µΩ·cm": [52.3, 41.9, 42.8], "the same from η of 0.2 to 0.6 eV, µΩ·cm": 50.5, "the same for the perfect crystal, which should give zero, µΩ·cm": 0.6, "states at the Fermi level, per eV and atom": 0.22, "the perfect crystal's states there": 0.26}, "LDA": {"the residual resistivity, in µΩ·cm": 45.9, "the same from each cell alone, µΩ·cm": [52.1, 42.0, 43.6], "the same from η of 0.2 to 0.6 eV, µΩ·cm": 50.8, "the same for the perfect crystal, which should give zero, µΩ·cm": 0.6, "states at the Fermi level, per eV and atom": 0.22, "the perfect crystal's states there": 0.25}}, "the methods' range, as % of their mean": 6, "the resistivity over the number of defects for each 100 of all the sites, µΩ·cm": {"r²SCAN": 8.1, "PBEsol": 7.6, "LDA": 7.6}, "each element's rough share of the states at the Fermi level within the atoms' spheres, in r²SCAN, %": {"Al": 29, "Pd": 71}, "the relaxed cells, in PBEsol": {"density, g/cm³": 5.58, "the perfect crystal's density, g/cm³": 6.18, "swelling over the perfect crystal with as many sites, % by volume (unsure by 0.5 points or more)": 1.6, "the largest principal strain of any cell against the perfect crystal, at equal volumes, % (unsure by up to 2 points)": 0.6, "rms move of the atoms from their sites, Å": 0.13, "shortest and typical distance from an atom of the first element to the nearest of the second, Å": {"Pd–Pd": [2.86, 2.92], "Pd–Al": [2.4, 2.49], "Al–Al": [2.52, 2.77]}}, "the first cell": {"vectors, Å": [[-6.349, 11.022, 5.12], [12.751, 7.375, 0.008], [-2.139, 3.694, -15.429]], "atoms, Å": [["Al", -2.13, 3.71, -15.39], ["Al", -2.12, 6.09, -12.21], ["Al", 0.0, 4.88, -13.61], ["Al", 10.62, 10.92, -10.36], ["Al", -2.11, 6.08, -6.92], ["Al", -0.03, 4.7, -8.38], ["Al", -2.13, 6.09, -9.53], ["Al", -2.11, 3.67, -5.11], ["Al", -2.13, 6.13, -1.83], ["Al", -0.05, 4.89, -3.34], ["Al", -2.1, 3.69, 0.0], ["Al", -4.33, 9.86, -12.24], ["Al", -2.11, 8.61, -13.7], ["Al", -2.15, 8.65, -11.11], ["Al", 8.42, 14.7, -10.38], ["Al", -4.29, 9.81, -6.95], ["Al", -2.14, 8.57, -8.42], ["Al", -4.29, 9.84, -9.56], ["Al", 8.51, 14.72, -5.11], ["Al", -4.26, 9.78, -1.82], ["Al", -2.2, 8.54, -3.35], ["Al", 8.5, 14.73, 0.02], ["Al", -4.26, 9.81, 3.33], ["Al", -2.15, 8.61, 1.82], ["Al", 6.26, 18.49, -10.38], ["Al", -6.42, 13.44, -6.98], ["Al", -4.26, 12.4, -8.45], ["Al", 6.36, 18.37, -5.12], ["Al", 0.01, 2.37, -6.94], ["Al", -4.31, 12.18, -3.35], ["Al", 6.39, 18.38, 0.02], ["Al", 0.01, 2.48, -1.82], ["Al", -4.27, 12.22, 1.81], ["Al", 2.03, 3.59, -4.97], ["Al", 2.09, 6.05, -1.88], ["Al", 4.26, 4.89, -3.23], ["Al", 2.14, 3.7, -0.07], ["Al", 0.02, 9.96, -12.23], ["Al", 2.04, 8.6, -13.65], ["Al", 2.2, 8.69, -11.1], ["Al", 0.03, 7.39, -10.5], ["Al", -0.09, 9.84, -7.02], ["Al", 2.05, 8.61, -8.42], ["Al", -0.01, 7.34, -5.12], ["Al", -0.17, 9.73, -1.93], ["Al", 2.06, 8.51, -3.34], ["Al", 2.08, 8.66, -0.77], ["Al", -0.09, 7.35, 0.09], ["Al", -0.01, 9.78, 3.3], ["Al", 2.15, 8.66, 1.88], ["Al", -2.06, 11.17, -10.24], ["Al", -2.15, 13.49, -6.98], ["Al", -0.01, 12.33, -8.47], ["Al", -2.13, 11.01, -5.16], ["Al", -2.27, 13.33, -1.92], ["Al", -0.07, 12.21, -3.34], ["Al", 0.03, 12.25, -0.75], ["Al", -2.19, 10.98, 0.13], ["Al", -2.13, 13.43, 3.28], ["Al", 0.01, 12.23, 1.91], ["Al", -4.25, 14.71, -10.3], ["Al", 2.08, 6.12, -12.21], ["Al", -2.09, 15.96, -8.46], ["Al", -4.28, 14.57, -5.31], ["Al", 2.03, 6.09, -6.98], ["Al", -2.04, 15.84, -3.33], ["Al", 2.11, 6.09, -9.54], ["Al", 4.26, 4.78, -5.89], ["Al", 0.03, 14.59, 4.98], ["Al", 4.44, 9.94, -12.14], ["Al", 6.53, 8.54, -13.56], ["Al", 6.46, 6.12, 0.75], ["Al", 4.38, 7.38, -10.26], ["Al", 4.29, 9.85, -7.1], ["Al", 6.42, 8.62, -8.45], ["Al", 4.18, 7.34, -5.5], ["Al", 4.34, 9.88, -1.83], ["Al", 6.54, 8.73, -3.22], ["Al", 4.24, 9.83, -4.41], ["Al", 4.27, 7.39, -0.01], ["Al", 2.14, 13.54, -12.11], ["Al", 4.27, 12.42, -13.58], ["Al", 2.09, 11.18, -10.13], ["Al", 2.15, 13.53, -7.07], ["Al", 4.27, 12.31, -8.45], ["Al", 2.03, 10.99, -5.55], ["Al", 2.21, 13.59, -1.82], ["Al", 4.4, 12.39, -3.25], ["Al", 2.11, 13.49, -4.42], ["Al", 2.24, 11.12, 0.37], ["Al", 2.18, 13.45, 3.35], ["Al", 4.35, 12.3, 1.84], ["Al", 0.01, 14.75, -10.3], ["Al", 0.02, 17.17, -6.97], ["Al", 2.13, 15.99, -8.45], ["Al", -0.12, 14.78, -5.39], ["Al", 6.38, 6.17, -7.04], ["Al", 2.2, 16.05, -3.27], ["Al", 0.1, 14.74, 0.37], ["Al", 6.43, 6.17, -1.89], ["Al", 2.31, 15.93, 1.9], ["Al", 6.39, 6.28, -4.41], ["Al", 8.6, 7.45, -5.27], ["Al", 8.61, 9.91, -1.79], ["Al", 10.62, 8.6, -3.31], ["Al", 8.63, 7.46, -0.1], ["Al", 6.39, 13.51, -12.08], ["Al", 8.47, 12.28, -13.59], ["Al", 6.39, 11.06, -10.26], ["Al", 6.4, 13.51, -6.94], ["Al", 8.4, 12.18, -8.42], ["Al", 6.47, 11.1, -5.29], ["Al", 6.46, 13.53, -1.8], ["Al", 8.51, 12.29, -3.32], ["Al", 6.4, 11.06, -0.01], ["Al", 6.4, 13.52, 3.34], ["Al", 8.46, 12.26, 1.84], ["Al", 4.27, 14.75, -10.33], ["Al", 4.22, 17.18, -6.95], ["Al", 6.23, 15.92, -8.43], ["Al", 4.34, 14.74, -5.28], ["Al", 4.33, 17.18, -1.81], ["Al", 6.39, 15.93, -3.32], ["Al", 4.28, 14.74, 0.0], ["Al", 4.33, 17.22, 3.33], ["Al", 6.38, 15.94, 1.83], ["Al", 2.12, 18.43, -10.33], ["Al", 8.52, 9.86, -12.08], ["Al", 4.23, 19.63, -8.48], ["Al", 2.14, 18.37, -5.17], ["Al", 8.56, 9.81, -6.94], ["Al", 4.27, 19.59, -3.33], ["Pd", 0.04, 2.49, 0.79], ["Pd", -0.03, 4.98, -10.98], ["Pd", 0.03, 4.91, -5.93], ["Pd", -2.11, 6.13, -4.34], ["Pd", 0.03, 4.93, -0.84], ["Pd", -2.14, 6.11, 0.77], ["Pd", -2.12, 8.57, -5.97], ["Pd", -4.25, 9.78, -4.34], ["Pd", -2.13, 8.58, -0.81], ["Pd", -4.27, 9.78, 0.82], ["Pd", -4.24, 12.16, -11.05], ["Pd", -6.36, 13.5, -9.49], ["Pd", -4.25, 12.19, -5.98], ["Pd", -6.36, 13.45, -4.37], ["Pd", -4.23, 12.22, -0.8], ["Pd", -0.04, 2.43, -4.32], ["Pd", -4.21, 12.26, 4.31], ["Pd", 2.27, 6.07, -4.4], ["Pd", 4.35, 4.98, -0.77], ["Pd", 2.13, 6.26, 0.7], ["Pd", -0.05, 9.73, -9.61], ["Pd", 2.12, 8.56, -5.95], ["Pd", 0.03, 9.82, -4.38], ["Pd", 0.09, 9.89, 0.65], ["Pd", 0.02, 12.3, -11.09], ["Pd", -2.12, 13.53, -9.47], ["Pd", 0.02, 12.33, -5.95], ["Pd", -2.12, 13.48, -4.37], ["Pd", -2.01, 13.51, 0.67], ["Pd", -2.14, 15.9, -11.09], ["Pd", 2.1, 6.19, -14.65], ["Pd", -2.28, 16.03, -5.89], ["Pd", 6.4, 8.63, -11.08], ["Pd", 4.12, 9.77, -9.57], ["Pd", 6.28, 8.58, -5.83], ["Pd", 6.4, 8.53, -0.75], ["Pd", 4.26, 9.78, 0.77], ["Pd", 4.25, 12.28, -11.09], ["Pd", 2.14, 13.56, -9.5], ["Pd", 4.17, 12.19, -5.82], ["Pd", 4.23, 12.27, -0.8], ["Pd", 2.15, 13.51, 0.82], ["Pd", 2.14, 15.97, -11.09], ["Pd", 0.0, 17.19, -9.47], ["Pd", 2.12, 15.83, -5.86], ["Pd", 0.03, 17.14, -4.35], ["Pd", 2.01, 16.0, -0.74], ["Pd", 2.06, 16.0, 4.41], ["Pd", 8.5, 9.84, -4.33], ["Pd", 10.69, 8.65, -0.79], ["Pd", 8.51, 9.84, 0.83], ["Pd", 8.62, 12.32, -11.01], ["Pd", 6.36, 13.49, -9.46], ["Pd", 8.55, 12.29, -5.95], ["Pd", 6.39, 13.49, -4.35], ["Pd", 8.52, 12.28, -0.79], ["Pd", 6.38, 13.5, 0.8], ["Pd", 6.44, 16.03, -11.03], ["Pd", 4.23, 17.19, -9.47], ["Pd", 6.42, 15.95, -5.96], ["Pd", 4.26, 17.14, -4.34], ["Pd", 6.38, 15.95, -0.79], ["Pd", 4.25, 17.17, 0.8], ["Pd", 4.21, 19.68, -11.09], ["Pd", 8.49, 9.86, -14.6], ["Pd", 4.25, 19.57, -5.96], ["Pd", 8.49, 9.81, -9.45], ["Pd", 10.67, 8.61, -5.94]]}, "run_times": ["relaxations with the learned potential PET-MAD, and not DFT, 4 runs (200 atoms): 21 to 89 s each on 4 vCPUs (AMD EPYC, Intel Xeon).", "PBEsol test for moments, in VASP, 4 runs (200 atoms): 673 to 1,499 s each on 32 vCPUs (AMD EPYC, Intel Xeon).", "PBEsol relaxation, in VASP, 4 runs (200 atoms): 405 to 3,213 s each on 32 vCPUs (AMD EPYC).", "r²SCAN single point with optical matrix elements, in VASP, 6 runs (200 atoms): 1,380 to 2,431 s each on 32 vCPUs (AMD EPYC, Intel Xeon).", "PBEsol single point with optical matrix elements, in VASP, 6 runs (200 atoms): 790 to 1,315 s each on 32 vCPUs (AMD EPYC, Intel Xeon).", "LDA single point with optical matrix elements, in VASP, 6 runs (200 atoms): 862 to 1,153 s each on 32 vCPUs (AMD EPYC, Intel Xeon)."]}